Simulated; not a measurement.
{"property": "binding of a point defect to a dislocation", "host": "SiC", "host_structure": "4H", "dislocation": "basal 30° Shockley partial", "burgers_vector": "1/3⟨1-100⟩, 1.78 Å long", "line": "⟨11-20⟩", "glide_plane": "(0001)", "core": "C core", "form": "glide set, with its core atoms paired along the line", "defect": "interstitial H", "series": ["Interstitials at the basal 30° Shockley partial (C core) in 4H-SiC, by defect", "Interstitial H at the dislocations of 4H-SiC, by dislocation"], "definition": "The defect's energy in the perfect crystal less that at its best place found at the core, each over the same cell without it, so that a positive value means attraction. The defect is defined by the atoms added and removed, and may take any shape. The main value has the Fermi level at the middle of each method's own gap, and on each side the charge that HSE06 makes stable there, among those found. The cores' own bands keep their filling.", "cell": "A periodic cell of 896 atoms, 12.3 Å long along the line, has two straight dislocations of opposite sign, joined by a ribbon of single Shockley stacking fault. Each lies 17 Å from the nearest other, and the cell was strained to cancel its mean stress, except along the line. The two cores are chemically unlike. One dislocation takes the defect.", "method": "Plane-wave PAW DFT in our DFT code, at 0 K, with no vibrations or spin–orbit coupling. Every run has a cutoff of 330 eV (the middle of its fade, and below the program's default for many elements) and Gaussian smearing of 0.01 eV. r²SCAN relaxed the structures, at its own lattice. The values in HSE06 and a dielectric-dependent r²SCAN hybrid (15.1% exact exchange, which is 1/ε∞ in r²SCAN) are single points on those. Each supercell's energy follows our DFT code's search for lower electronic states, magnetic ones included. The reference is a perfect supercell of 896 atoms with the same length along the line. Forces are under 0.02 eV/Å, at the k-point (¼, ¼, ¼). Charged cells have Kumagai and Oba's correction, with r²SCAN's static permittivity (a mean of 10.0), and the two cells are aligned by the potential at the atoms farthest from the cores. A charge counts only where our own test finds its carriers bound to the defect, and not spread through the cell or along a core. A carrier that only a hybrid's own relaxation would trap is missed.", "search": "At the core the learned potential PET-MAD made 96 relaxations, from unlike hollows and other places and from random leaps. At each charge of the main search another learned potential relaxed 76 starts. DFT relaxed 15 structures: the lowest of those, and at other charges its own lowest and some with a bond opened. The perfect crystal was searched likewise, with 24 in DFT.", "known_errors": "This kind of calculation missed its small check against measurements. In Si, r²SCAN binds neutral O 44% and neutral B 90% more strongly than measured, and neutral Au 53% more weakly, though measurements average over sites. A weaker check of sites, mostly against images of nitride alloys, passed with 9 of 10: in eight cases in GaN, AlN and diamond (four from one experiment) r²SCAN puts the solute on the observed side of the core, as its size alone would, and in GaN it picks the dislocation that gathers more Al, but not the one that gathers more Mg. Binding energies in other hosts, and the charge levels, are unchecked. In 15 repeats, a cell with 1.8 times the atoms changed r²SCAN's binding by 0.025 eV (3%) on average, and by up to 0.08 eV (20%) for a charged dopant in GaAs. In 5, a longer line changed it by 0.016 eV (1%) on average. In 29 random cases, two searches from different seeds, one twice as wide and neither with exchanges of atoms, gave main values within 0.05 eV in 25. For a vacancy and an interstitial in SiC they differed by 0.6 and 0.7 eV (19 and 66%). In 6 cases the energy at some charge differed by over 0.1 eV, so the other charges and the levels are less sure. On 67 bindings in 14 semiconductors, r²SCAN in VASP differed by 0.024 eV (2%) on average, and at most by 0.18 eV (43%), for Cu in InP. That leaves out five in which VASP ended in another spin state, and those in which it gave no value. In 58 tests of r²SCAN, PBEsol and RPBE on small cells, these settings gave forces within 0.5% of those at 600 eV with the default cores.", "doubts": ["Some of these results are doubtful; see the notes after them."], "charge": {"at_the_core": 0, "in_the_perfect_crystal": 1}, "binding_energy_eV": {"r²SCAN": 2.88, "HSE06": 2.51, "dielectric-dependent r²SCAN hybrid": 2.89}, "agreement": "All find attraction. They span 0.38 eV, or 14% of their mean size.", "by_charge": {"+3": {"r²SCAN at the core": "not calculated", "r²SCAN in the perfect crystal": "leaves holes in a band"}, "+2": {"r²SCAN at the core": "changes the other dislocation's bonds, probably by passing carriers to it", "r²SCAN in the perfect crystal": "leaves holes in a band"}, "+1": {"r²SCAN at the core": "changes the other dislocation's bonds, probably by passing carriers to it", "r²SCAN in the perfect crystal": "1 C at 1.11 Å, 0.0 μB"}, "0": {"r²SCAN at the core": "1 C at 1.10 Å, 1.0 μB", "r²SCAN in the perfect crystal": "3 Si + 6 C at 1.89–2.26 Å, 1.0 μB", "binding_eV": {"r²SCAN": 3.46}}, "−1": {"r²SCAN at the core": "1 C at 1.10 Å, 0.0 μB", "r²SCAN in the perfect crystal": "4 Si at 1.78–1.81 Å, 0.0 μB", "binding_eV": {"r²SCAN": 2.98, "HSE06": 2.82}}, "−2": {"r²SCAN at the core": "leaves electrons in a band", "r²SCAN in the perfect crystal": "leaves electrons in a band"}, "−3": {"r²SCAN at the core": "leaves electrons in a band", "r²SCAN in the perfect crystal": "leaves electrons in a band"}}, "charge_levels": {"about": "Transitions between the charges that count, in eV above the perfect crystal's valence edge, so with no shallow, hydrogen-like ones. HSE06 has only the charges that r²SCAN makes stable, or nearly so, in or near its gap, at the core or in the crystal. The core's are given only within the window in which the clean core stays neutral, as judged by the clean array's bands and by opening a bond to trap two carriers. Here it's narrowed by a deeper trap, which separate runs found by relaxing a guest's charged form without the guest.", "r²SCAN": {"crystal's_gap": 2.61, "in_the_perfect_crystal": {"+1/−1": 1.35}, "window": [0.44, 1.7], "at_the_core": {"0/−1": 1.29}, "binding_eV_with_the_Fermi_level_at_the_window's_ends": [2.01, 2.98]}, "HSE06": {"crystal's_gap": 3.14, "in_the_perfect_crystal": {"+1/−1": 1.77}, "window": [0.46, 2.39], "at_the_core": {"0/−1": 1.66}, "binding_eV_with_the_Fermi_level_at_the_window's_ends": [1.4, 2.82]}}, "structures_in_r²SCAN": {"about": "Of the main states. Atoms are given in Å from the guest, with z along the line, and at the core y normal to (0001). The crystal's nearest neighbours are 1.89 Å apart. An interstitial's clean site is the six nearest atoms of the clean cell. A Löwdin charge depends on its basis, and suits only a comparison of the two places.", "clean_core": {"period_ang": 6.16, "in_6.16_ang_of_line": {"rings_of_3_4_5_or_7_atoms": {"5": 3}, "atoms_without_their_four_usual_neighbours": {"C bonded to 1 C and 3 Si": 2}}, "shortest_and_longest_bonds_ang": {"Si–C": [1.81, 1.98], "C–C": [1.74, 1.74]}, "least_and_greatest_bond_angle_deg": [89, 128]}, "at_the_core": {"ang_from_the_core's_middle": 0.5, "side": "the extra half-plane's (compressed)", "clean_site's_Voronoi_volume_percent_over_the_crystal's": 3.3, "electron's_potential_energy_at_the_clean_site_over_the_far_atoms'_eV": -0.12, "nearest_atoms": "1 C at 1.10 Å", "host_atoms_that_moved_over_0.3_bonds": 2, "Lowdin_charge_e": 0.17, "moment_added_to_the_cell_muB": 1.0, "atoms": ["H 0.00 0.00 0.00", "C 0.18 -0.01 1.08", "Si 1.82 0.77 0.96", "Si 0.19 -1.85 1.28", "Si -1.42 0.75 1.59", "Si -1.42 0.74 -1.60", "C -2.32 0.14 -0.01", "C 0.19 -0.03 -2.45", "Si 0.20 -1.85 -1.88", "C 1.05 -2.42 -0.30", "C 2.69 0.14 -0.57", "Si 1.82 0.75 -2.18", "Si -2.42 -1.76 -0.09", "C -1.21 2.60 -1.21", "C 1.58 2.65 0.67", "C -1.57 -2.42 1.43", "Si -0.26 3.22 0.41", "Si 2.79 -1.75 -0.42", "C -1.57 -2.42 -1.66"]}, "in_the_perfect_crystal": {"nearest_atoms": "1 C at 1.11 Å", "host_atoms_that_moved_over_0.3_bonds": 0, "Lowdin_charge_e": 0.27, "moment_added_to_the_cell_muB": 0.0, "charge_correction_eV": 0.07, "atoms": ["H 0.00 0.00 0.00", "C 1.11 0.10 0.00", "Si 0.25 0.82 -1.66", "Si 0.25 0.82 1.67", "C -1.51 0.15 -1.54", "C -1.51 0.15 1.55", "Si 1.17 -1.84 0.00", "Si -2.42 0.78 0.00", "Si -1.52 -1.76 -1.54", "Si -1.52 -1.76 1.55", "C 0.26 -2.39 -1.54", "C 0.26 -2.39 1.54", "Si 2.94 0.79 0.00", "C 0.26 2.67 -1.54", "C 0.26 2.67 1.55", "C 1.16 0.14 -3.11", "C 1.16 0.14 3.11", "Si -0.64 3.29 0.00", "C -2.40 -2.38 0.00"]}}, "notes_on_the_results": {"doubts": ["Atoms over two bonds from the defect moved by up to 0.7 Å, so the core has shifted or been rebuilt, and the value holds for one defect in each 12 Å of line."]}, "run_times": ["r²SCAN relaxation of the host alone in the dipole's cell, with a search for lower electronic states, in our DFT code (896 atoms): 552 s on 32 vCPUs (AMD EPYC).", "a search of a defect's sites and shapes, with the learned potential PET-MAD, 2 runs (896 atoms): 469 to 767 s each on 16 vCPUs (AMD EPYC, Intel Xeon).", "r²SCAN relaxation of the defect in the dipole's cell, with a search for lower electronic states, in our DFT code, 8 runs (897 atoms): 826 to 9,706 s each on 32 vCPUs (AMD EPYC).", "relaxations with a learned potential, and not DFT, 14 runs (897 atoms): 14 to 46 s each on one shared H100.", "r²SCAN relaxation of the defect in the dipole's cell, with a search for lower electronic states, in our DFT code, 7 runs (897 atoms): 33 to 162 s each on one H100.", "r²SCAN relaxation of the host after the guest has left, in the dipole's cell, with a search for lower electronic states, in our DFT code (896 atoms): 39 s on one H100.", "r²SCAN relaxation of the host after the guest has left, in the dipole's cell, with a search for lower electronic states, in our DFT code (896 atoms): 800 s on 32 vCPUs (AMD EPYC).", "HSE06 single point of the defect in the dipole's cell, with a search for lower electronic states, in our DFT code, 2 runs (897 atoms): 61 to 65 s each on one H100.", "HSE06 single point of the host alone in the dipole's cell, with a search for lower electronic states, in our DFT code (896 atoms): 57 s on one H200.", "r²SCAN relaxation of carriers that the clean core traps, in the dipole's cell, with a search for lower electronic states, in our DFT code, 2 runs (896 atoms): 652 to 792 s each on 32 vCPUs (AMD EPYC).", "HSE06 single point of carriers that the clean core traps, in the dipole's cell, with a search for lower electronic states, in our DFT code (896 atoms): 57 s on one H200.", "dielectric-dependent r²SCAN hybrid single point of the defect in the dipole's cell, with a search for lower electronic states, in our DFT code (897 atoms): 76 s on one H200.", "dielectric-dependent r²SCAN hybrid single point of the host alone in the dipole's cell, with a search for lower electronic states, in our DFT code (896 atoms): 78 s on one H200.", "r²SCAN relaxation of the host alone in the perfect supercell, with a search for lower electronic states, in our DFT code (896 atoms): 455 s on 32 vCPUs (AMD EPYC).", "r²SCAN relaxation of the defect in the perfect supercell, with a search for lower electronic states, in our DFT code, 18 runs (897 atoms): 597 to 2,371 s each on 32 vCPUs (AMD EPYC, Intel Xeon).", "r²SCAN relaxation of the defect in the perfect supercell, with a search for lower electronic states, in our DFT code, 6 runs (897 atoms): 49 to 81 s each on one H100.", "HSE06 single point of the defect in the perfect supercell, with a search for lower electronic states, in our DFT code, 2 runs (897 atoms): 56 to 58 s each on one H200.", "HSE06 single point of the host alone in the perfect supercell, with a search for lower electronic states, in our DFT code (896 atoms): 61 s on one H200.", "dielectric-dependent r²SCAN hybrid single point of the defect in the perfect supercell, with a search for lower electronic states, in our DFT code (897 atoms): 80 s on one H200.", "dielectric-dependent r²SCAN hybrid single point of the host alone in the perfect supercell, with a search for lower electronic states, in our DFT code (896 atoms): 88 s on one H100."]}